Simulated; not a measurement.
{"formula": "Ba4GeN4", "space_group": "P-1", "property": "Bader charges", "method": {"name": "r²SCAN, with Bader's analysis of the density", "program": "our DFT code", "known_error": "In our tests on over 100 crystals, our DFT code's and VASP's mean charges of an element differed by 0.01 e in the median, and by about 0.3 e at most, in perchlorates, where our DFT code's match a calculation with all the electrons."}, "notes": ["A Bader charge is not an oxidation state: in a salt it's usually smaller, and in an alloy it also counts how the atoms share the space.", "Our own script averages the atoms' charges, and gives any maximum of the density on a bond between two like atoms of a non-metal or metalloid to those atoms.", "The remaining notes are on the crystal's structure and ground state.", "The gap in r²SCAN is typically 20 to 30% too narrow, by our tests."], "values": {"mean_charges_e": {"Ba": 1.31, "Ge": 1.76, "N": -1.75}, "mean_basin_volumes_Å3": {"Ba": 26.1, "Ge": 10.5, "N": 18.1}}, "structure": {"cell": {"a": 6.911, "b": 6.92, "c": 9.091, "alpha": 83.85, "beta": 74.11, "gamma": 63.63}, "sites": [["Ba", "2i", 0.0199, 0.2275, 0.0572], ["Ba", "2i", 0.1118, 0.3318, 0.633], ["Ba", "2i", 0.2702, 0.7974, 0.5438], ["Ba", "2i", 0.4233, 0.7399, 0.1312], ["Ge", "2i", 0.3626, 0.2669, 0.2447], ["N", "2i", 0.1441, 0.1651, 0.3477], ["N", "2i", 0.2312, 0.4601, 0.0888], ["N", "2i", 0.3434, 0.9515, 0.835], ["N", "2i", 0.3446, 0.4717, 0.3812]], "relaxed_in": "r²SCAN", "starting_structure": "a calculated one from the Materials Project"}, "ground_state": {"method": "r²SCAN", "program": "our DFT code", "energy_above_hull_meV_per_atom": 44, "magnetic_order": "none"}, "run_times": {"this_property": ["Our DFT code, r²SCAN single point with Bader charges (18 atoms, 120 k-points): 18 s on 16 vCPUs (AMD EPYC)."]}}